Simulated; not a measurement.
{"formula": "HgZnTe2", "space_group": "Pmn2_1", "property": "electronic permittivity and Born charges", "method": {"name": "HSE06 perturbation theory, with the ions held, on the structure from r²SCAN+rVV10", "program": "dft", "known_error": "In our tests of HSE06 on 19 crystals without moments, the electronic permittivity was typically 2% from the measured one, and at worst 35% too low."}, "notes": ["The structure's stability wasn't tested in HSE06.", "The remaining notes are on the crystal's structure and ground state.", "The ground state's two gaps alone don't show whether spin–orbit coupling has inverted the bands.", "With spin–orbit coupling a gap in r²SCAN+rVV10 is usually too narrow, unless the bands are inverted, so it needn't be nearer the real one than the gap without."], "caution": "Some of these results are doubtful; see the notes after them.", "values": {"electronic_permittivity": null, "refractive_index": null, "principal_refractive_indices": null, "birefringence": null, "reflectance_below_the_gap": null, "electronic_polarisability_Å3_per_formula_unit": null, "electronic_permittivity_tensor": null, "born_charges_e": null}, "structure": {"cell": {"a": 4.439, "b": 8.916, "c": 6.302}, "sites": [["Hg", "2a", 0, 0.1388, 0], ["Zn", "2a", 0, 0.6185, -0.0003], ["Te", "2a", 0, 0.3907, 0.2679], ["Te", "2a", 0, 0.8652, 0.2264]], "relaxed_in": "r²SCAN+rVV10", "starting_structure": "a calculated one from the Alexandria database"}, "ground_state": {"method": "r²SCAN+rVV10", "program": "dft", "energy_above_hull_meV_per_atom": 8, "magnetic_order": "none"}, "notes_on_the_results": {"notes": ["The numbers that follow are only as calculated, and are too unsure to count as results. The response to a field didn't converge with the k-points of our usual mesh, and no finer one was run. The DFT code puts the error of ε∞ at 0.6.", "Electronic permittivity ε∞, with the ions held: 9.10 along a, 9.30 along b and 9.03 along c, with a mean of 9.14. Well below the gap and above the vibrations, the mean gives a refractive index of 3.024, and the birefringence is 0.045.", "Born charges in e, as means over directions: Hg +2.68, Zn +2.10, Te1 −2.31, Te2 −2.47.", "Where the gap without exact exchange is narrow or closed, as it is here, HSE06's electronic permittivity can be far off.", "Spin–orbit coupling may invert the bands, and these values, which leave it out, could then be far off.", "The remaining notes are on the crystal's structure and ground state.", "Another structure of this formula, one built by analogy in space group I-42d, lies 6 meV per atom below the crystal.", "In r²SCAN+rVV10, a gap as narrow as this crystal's is often half the real one, or less."]}, "run_times": {"this_property": ["HSE06 single point (8 atoms, 36 k-points): 24 s on 16 vCPUs (AMD EPYC).", "HSE06 DFPT permittivity and Born charges with their ground state (8 atoms, 36 k-points, 1,120-point k-mesh for the field's response in a reduced basis, 12-point k-mesh for the exact exchange in that response): 27 min on 32 vCPUs (Intel Xeon).", "Together these used 14 vCPU-hours."]}}